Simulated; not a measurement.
{"material": "Ca₅Au₃ on Si(001)", "family": "metallic compounds on silicon and germanium", "design": {"semiconductor": "Si", "face": "(001)", "contact": "Ca5Au3"}, "name": "Ca₅Au₃ on Si(001)", "semiconductor": "Si", "semiconductor_face": "(001)", "contact": "Ca5Au3", "contact_structure": "relaxed from COD 1510483", "contact_space_group": "I4/mcm", "spin": "none, so any magnetic order is left out", "terminating_element": null, "segregated_element": null, "method": "Periodic cells of alternating semiconductor and contact, each with two interfaces and its own orientation of the contact, which takes the strain. The learned potential PET-MAD chose each cell's endings and arrangement. Our DFT code then relaxed all but the semiconductor's middle in r²SCAN (PAW, 480 eV). A barrier joins r²SCAN's Fermi level to the bulk's HSE06 band edges through the electrostatic potential in that middle, with spin–orbit coupling in the valence edge. It and the interface energy are means of the cell's two interfaces. The interface energy is against the bulk semiconductor and the strained contact, whose strain energy is the learned potential's, at the chemical potentials given, which are in the middle of any range that is left free, and against the pure element for any added atoms. That with no reservoir has each cell at the potentials that favour it least, of those that the two crystals allow. A relaxation has settled once its forces are under 0.12 eV/Å and the next step promises under 0.03 eV, or once they are under 0.35 eV/Å and two steps have gained under 0.03 eV.", "check_against_measurements": {"summary": "This method failed its comparison with measurements on such contacts. Against published barriers of 12 compound contacts on Si and Ge, half of them sputtered nitrides and most with one reading, it was 0.30 eV off (root mean square). The difference between two contacts was 0.36 eV off, which is worse than the 0.26 eV of predicting none, and had the right sign in only 7 of 18 pairs that differ by 0.2 eV or more. Three of the nitrides, including the worst miss, had an amorphous layer at the interface, which the calculation lacks, but it fails without them too. SiGe and interface energies are unchecked. So these values are this method's, and aren't known to be a real contact's.", "properties": {}}, "notes": ["every interface is clean and at 0 K; the search lets the outer 3 to 4 Å of each crystal mix, which for a reactive metal can take up most or all of the contact, as that may be only 11 Å thick", "the search is short and can miss the lowest arrangement, and the barriers have no image lowering or band bending", "the k-mesh is shifted to leave out the zone's centre, so states at a band's very edge aren't sampled; a negative barrier means that the Fermi level lies in the band, and its size is rough", "VASP supplied the band edges' small steps from the k-mesh to the true extrema, and the spin–orbit shift"], "caution": "Some of these results are doubtful; see the notes after them.", "electron_barrier_eV": 0.08, "hole_barrier_eV": 1.04, "hse06_band_gap_eV": 1.12, "interface_energy_J_per_m2": 0.0, "interface_energy_with_no_reservoir_J_per_m2": 0.15, "values_are": "means over the cells", "cells_without_a_result": 0, "barrier_standard_error_eV": 0.16, "barrier_standard_error_is": "from the difference between a cell's two interfaces", "chemical_potentials_against_the_elements_eV": {"Si": 0.0, "Ca": -0.57, "Au": -0.95}, "cells": [{"contact_face": "(001)", "contact_strains_percent": [-1.5, -1.5], "area_angstrom2": 59.2, "formula": "Au15Ca28Si66", "electron_barrier_eV": 0.11, "hole_barrier_eV": 1.01, "interface_energy_J_per_m2": 0.04, "rough_electron_barriers_at_the_semiconductors_upper_and_lower_faces_from_the_field_in_its_middle_eV": [0.43, -0.21], "k_mesh": [4, 4, 1], "largest_force_eV_per_angstrom": 0.074, "relaxation_settled": true, "thickest_mixed_layer_angstrom": 1.4, "contact_atoms": 43, "contact_atoms_over_3.6_angstrom_from_the_semiconductors": 28, "structure_from_the_learned_potential": {"lattice_angstrom": [[7.693, 0.0, 0.0], [0.0, 7.693, 0.0], [-1.752, 2.51, 41.778]], "species": ["Ca", "Ca", "Ca", "Ca", "Au", "Au", "Si", "Si", "Ca", "Ca", "Ca", "Ca", "Si", "Si", "Si", "Si", "Si", "Si", "Si", "Si", "Si", "Si", "Si", "Si", "Si", "Si", "Si", "Si", "Si", "Si", "Si", "Si", "Si", "Si", "Si", "Si", "Si", "Si", "Si", "Si", "Si", "Si", "Si", "Si", "Si", "Si", "Si", "Si", "Si", "Si", "Si", "Si", "Si", "Si", "Si", "Si", "Si", "Si", "Si", "Si", "Si", "Si", "Si", "Si", "Si", "Si", "Si", "Si", "Si", "Si", "Si", "Si", "Si", "Si", "Si", "Si", "Ca", "Ca", "Ca", "Ca", "Au", "Au", "Au", "Ca", "Ca", "Ca", "Ca", "Ca", "Ca", "Au", "Au", "Au", "Au", "Ca", "Ca", "Ca", "Ca", "Au", "Au", "Ca", "Ca", "Ca", "Ca", "Ca", "Ca", "Au", "Au", "Au", "Au"], "cartesian_positions_angstrom": [[7.257, 4.511, -15.149], [3.41, 3.197, -15.147], [5.99, 0.6, -14.759], [2.143, 7.108, -14.761], [0.809, 2.015, -13.954], [4.656, 5.694, -13.942], [3.774, 1.63, -12.56], [7.617, 6.076, -12.566], [5.856, 3.675, -12.102], [1.997, 4.026, -12.098], [1.807, 0.065, -11.086], [5.652, 7.634, -11.081], [7.676, 5.267, -10.25], [3.83, 2.453, -10.244], [0.03, 2.434, -10.223], [3.878, 5.245, -10.218], [5.793, 2.051, -8.877], [1.943, 5.645, -8.877], [1.919, 2.05, -8.838], [5.768, 5.645, -8.836], [1.931, 7.687, -7.59], [5.774, 0.01, -7.589], [1.919, 3.858, -7.369], [5.77, 3.836, -7.367], [3.845, 3.852, -6.064], [3.85, -0.002, -6.183], [-0.001, 3.842, -6.062], [0.005, 0.002, -6.185], [3.846, 5.77, -4.76], [3.846, 1.923, -4.76], [0.0, 5.77, -4.76], [0.0, 1.923, -4.76], [5.77, 1.923, -3.4], [5.77, 5.77, -3.4], [1.923, 1.923, -3.4], [1.923, 5.77, -3.4], [5.77, 3.846, -2.04], [5.77, 7.693, -2.04], [1.923, 3.846, -2.04], [1.923, 7.693, -2.04], [0.0, 0.0, -0.68], [0.0, 3.846, -0.68], [3.846, 0.0, -0.68], [3.846, 3.846, -0.68], [0.0, 1.923, 0.68], [0.0, 5.77, 0.68], [3.846, 1.923, 0.68], [3.846, 5.77, 0.68], [1.923, 5.77, 2.04], [1.923, 1.923, 2.04], [5.77, 5.77, 2.04], [5.77, 1.923, 2.04], [1.923, 7.693, 3.4], [1.923, 3.846, 3.4], [5.77, 7.693, 3.4], [5.77, 3.846, 3.4], [3.846, 3.846, 4.76], [3.846, 0.0, 4.76], [0.0, 3.846, 4.76], [0.0, 0.0, 4.76], [3.845, 5.768, 6.106], [3.846, 1.925, 6.141], [7.692, 5.767, 6.109], [7.69, 1.926, 6.14], [1.925, 5.765, 7.447], [5.766, 5.766, 7.448], [1.92, 1.927, 7.504], [5.768, 1.924, 7.511], [1.921, 7.663, 8.837], [5.766, 7.658, 8.848], [5.78, 3.88, 8.861], [1.912, 3.88, 8.859], [0.005, 7.578, 10.232], [3.828, 7.596, 10.236], [3.84, 3.954, 10.251], [7.696, 3.968, 10.254], [5.804, 1.934, 11.424], [1.895, 1.893, 11.44], [5.752, 5.826, 11.664], [1.904, 5.774, 11.817], [3.875, 3.676, 12.931], [2.932, 0.509, 13.98], [6.781, 4.358, 14.047], [5.337, 1.941, 15.118], [1.656, 3.122, 15.035], [0.328, 7.016, 15.059], [4.208, 5.71, 15.127], [2.877, 0.576, 17.257], [6.769, 4.442, 17.213], [3.88, 3.444, 17.336], [1.894, 5.439, 17.28], [5.746, 7.3, 17.284], [0.042, 1.592, 17.255], [1.578, 3.134, 19.408], [5.447, 1.901, 19.405], [4.211, 5.744, 19.416], [0.342, 6.982, 19.412], [2.893, 0.6, 20.931], [6.746, 4.435, 20.961], [0.367, 1.907, 22.48], [4.208, 3.123, 22.477], [1.601, 5.745, 22.482], [5.44, 6.993, 22.487], [6.751, 4.42, 24.669], [2.903, 0.617, 24.683], [0.059, 7.332, 24.574], [5.759, 1.632, 24.655], [1.916, 3.405, 24.654], [3.905, 5.397, 24.573]]}, "structure_relaxed_in_r2scan": {"lattice_angstrom": [[7.693, 0.0, 0.0], [0.0, 7.693, 0.0], [-1.764, 2.508, 41.862]], "species": ["Ca", "Ca", "Ca", "Ca", "Au", "Au", "Si", "Si", "Ca", "Ca", "Ca", "Ca", "Si", "Si", "Si", "Si", "Si", "Si", "Si", "Si", "Si", "Si", "Si", "Si", "Si", "Si", "Si", "Si", "Si", "Si", "Si", "Si", "Si", "Si", "Si", "Si", "Si", "Si", "Si", "Si", "Si", "Si", "Si", "Si", "Si", "Si", "Si", "Si", "Si", "Si", "Si", "Si", "Si", "Si", "Si", "Si", "Si", "Si", "Si", "Si", "Si", "Si", "Si", "Si", "Si", "Si", "Si", "Si", "Si", "Si", "Si", "Si", "Si", "Si", "Si", "Si", "Ca", "Ca", "Ca", "Ca", "Au", "Au", "Au", "Ca", "Ca", "Ca", "Ca", "Ca", "Ca", "Au", "Au", "Au", "Au", "Ca", "Ca", "Ca", "Ca", "Au", "Au", "Ca", "Ca", "Ca", "Ca", "Ca", "Ca", "Au", "Au", "Au", "Au"], "cartesian_positions_angstrom": [[7.259, 4.523, -15.228], [3.413, 3.18, -15.225], [6.006, 0.586, -14.8], [2.16, 7.12, -14.799], [0.822, 2.045, -14.0], [4.675, 5.66, -13.995], [3.766, 1.626, -12.568], [7.612, 6.079, -12.571], [5.91, 3.609, -12.207], [2.055, 4.088, -12.206], [1.728, 0.132, -11.135], [5.575, 7.568, -11.134], [7.669, 5.222, -10.291], [3.824, 2.487, -10.284], [0.033, 2.504, -10.202], [3.881, 5.179, -10.199], [5.79, 2.072, -8.888], [1.941, 5.623, -8.89], [1.926, 2.068, -8.835], [5.775, 5.628, -8.835], [1.928, 7.684, -7.609], [5.772, 0.011, -7.608], [1.915, 3.863, -7.362], [5.762, 3.833, -7.361], [3.84, 3.855, -6.056], [3.849, -0.001, -6.195], [-0.006, 3.839, -6.056], [0.003, 0.001, -6.196], [3.846, 5.77, -4.76], [3.846, 1.923, -4.76], [0.0, 5.77, -4.76], [0.0, 1.923, -4.76], [5.77, 1.923, -3.4], [5.77, 5.77, -3.4], [1.923, 1.923, -3.4], [1.923, 5.77, -3.4], [5.77, 3.846, -2.04], [5.77, 7.693, -2.04], [1.923, 3.846, -2.04], [1.923, 7.693, -2.04], [0.0, 0.0, -0.68], [0.0, 3.846, -0.68], [3.846, 0.0, -0.68], [3.846, 3.846, -0.68], [0.0, 1.923, 0.68], [0.0, 5.77, 0.68], [3.846, 1.923, 0.68], [3.846, 5.77, 0.68], [1.923, 5.77, 2.04], [1.923, 1.923, 2.04], [5.77, 5.77, 2.04], [5.77, 1.923, 2.04], [1.923, 7.693, 3.4], [1.923, 3.846, 3.4], [5.77, 7.693, 3.4], [5.77, 3.846, 3.4], [3.846, 3.846, 4.76], [3.846, 0.0, 4.76], [0.0, 3.846, 4.76], [0.0, 0.0, 4.76], [3.848, 5.768, 6.104], [3.85, 1.925, 6.143], [7.697, 5.768, 6.1], [7.694, 1.926, 6.146], [1.925, 5.763, 7.445], [5.776, 5.763, 7.444], [1.929, 1.927, 7.514], [5.77, 1.928, 7.527], [1.927, 7.653, 8.844], [5.768, 7.647, 8.851], [5.786, 3.895, 8.875], [1.927, 3.887, 8.862], [0.01, 7.575, 10.234], [3.836, 7.506, 10.225], [3.845, 3.989, 10.27], [7.719, 3.959, 10.261], [5.801, 1.924, 11.399], [1.93, 1.883, 11.442], [5.786, 5.805, 11.666], [1.916, 5.779, 11.862], [3.885, 3.68, 12.932], [2.89, 0.502, 14.002], [6.727, 4.369, 14.087], [5.289, 1.966, 15.131], [1.644, 3.129, 15.032], [0.336, 6.991, 15.082], [4.192, 5.7, 15.133], [2.852, 0.57, 17.252], [6.767, 4.452, 17.216], [3.87, 3.436, 17.351], [1.901, 5.422, 17.302], [5.737, 7.309, 17.261], [0.019, 1.598, 17.241], [1.553, 3.111, 19.382], [5.427, 1.908, 19.376], [4.223, 5.768, 19.384], [0.346, 6.974, 19.386], [2.895, 0.596, 20.922], [6.754, 4.441, 20.95], [0.373, 1.919, 22.536], [4.22, 3.101, 22.528], [1.569, 5.757, 22.536], [5.417, 6.976, 22.542], [6.741, 4.415, 24.716], [2.893, 0.615, 24.726], [0.05, 7.336, 24.611], [5.758, 1.624, 24.673], [1.915, 3.409, 24.672], [3.894, 5.386, 24.601]]}}, {"contact_face": "(101)", "contact_strains_percent": [-1.5, -6.9], "area_angstrom2": 59.2, "formula": "Au12Ca21Si73", "electron_barrier_eV": 0.05, "hole_barrier_eV": 1.07, "interface_energy_J_per_m2": -0.04, "rough_electron_barriers_at_the_semiconductors_upper_and_lower_faces_from_the_field_in_its_middle_eV": [0.12, -0.02], "k_mesh": [4, 4, 1], "largest_force_eV_per_angstrom": 0.045, "relaxation_settled": true, "thickest_mixed_layer_angstrom": 1.4, "contact_atoms": 33, "contact_atoms_over_3.6_angstrom_from_the_semiconductors": 18, "structure_from_the_learned_potential": {"lattice_angstrom": [[-7.693, 0.0, 0.0], [-3.846, -7.693, 0.0], [3.403, 1.661, 39.209]], "species": ["Au", "Ca", "Au", "Ca", "Au", "Au", "Si", "Ca", "Ca", "Ca", "Si", "Si", "Si", "Si", "Si", "Si", "Si", "Si", "Si", "Si", "Si", "Si", "Si", "Si", "Si", "Si", "Si", "Si", "Si", "Si", "Si", "Si", "Si", "Si", "Si", "Si", "Si", "Si", "Si", "Si", "Si", "Si", "Si", "Si", "Si", "Si", "Si", "Si", "Si", "Si", "Si", "Si", "Si", "Si", "Si", "Si", "Si", "Si", "Si", "Si", "Si", "Si", "Si", "Si", "Si", "Si", "Si", "Si", "Si", "Si", "Si", "Si", "Si", "Si", "Si", "Si", "Si", "Si", "Si", "Si", "Si", "Si", "Ca", "Ca", "Ca", "Au", "Au", "Ca", "Ca", "Ca", "Au", "Ca", "Au", "Ca", "Au", "Ca", "Ca", "Ca", "Au", "Ca", "Au", "Ca", "Au", "Ca", "Ca", "Ca"], "cartesian_positions_angstrom": [[-3.591, -6.645, -14.695], [-9.742, -4.06, -14.419], [-4.473, -2.055, -14.23], [-2.014, -0.289, -12.879], [-7.639, -2.518, -12.915], [-7.711, -5.577, -12.694], [-3.9, -5.502, -12.423], [-5.807, -0.12, -12.309], [-5.734, -3.764, -11.089], [-1.92, -3.812, -10.97], [-7.674, -6.425, -10.254], [-7.717, -1.343, -10.252], [-3.877, -6.445, -10.231], [-3.812, -1.29, -10.23], [-9.611, -5.94, -8.882], [-5.762, -1.765, -8.867], [-5.784, -5.92, -8.875], [-1.92, -1.768, -8.829], [-5.763, -3.845, -7.625], [-9.612, -3.859, -7.611], [-5.778, 0.002, -7.353], [-5.764, -7.676, -7.343], [-7.691, 0.003, -6.046], [-3.85, 0.002, -6.056], [-7.686, -3.85, -6.199], [-3.846, -3.851, -6.198], [-3.846, -5.77, -4.76], [-7.693, -5.77, -4.76], [-7.693, -1.923, -4.76], [-3.846, -1.923, -4.76], [-5.77, -1.923, -3.4], [-1.923, -1.923, -3.4], [-5.77, -5.77, -3.4], [-9.616, -5.77, -3.4], [-5.77, 0.0, -2.04], [-1.923, 0.0, -2.04], [-5.77, -3.846, -2.04], [-9.616, -3.846, -2.04], [-3.846, -3.846, -0.68], [-7.693, -3.846, -0.68], [0.0, 0.0, -0.68], [-3.846, 0.0, -0.68], [-3.846, -1.923, 0.68], [-7.693, -1.923, 0.68], [-3.846, -5.77, 0.68], [-7.693, -5.77, 0.68], [-9.616, -5.77, 2.04], [-5.77, -5.77, 2.04], [-5.77, -1.923, 2.04], [-1.923, -1.923, 2.04], [-9.616, -3.846, 3.4], [-5.77, -3.846, 3.4], [-5.77, 0.0, 3.4], [-1.923, 0.0, 3.4], [-3.846, 0.0, 4.76], [0.0, 0.0, 4.76], [-3.846, -3.846, 4.76], [-7.693, -3.846, 4.76], [-7.695, -5.79, 6.123], [-3.85, -5.792, 6.124], [-3.849, -1.906, 6.12], [-7.693, -1.901, 6.12], [-1.925, -1.876, 7.476], [-5.771, -1.882, 7.481], [-5.773, -5.818, 7.486], [-9.618, -5.826, 7.484], [-1.922, -3.848, 8.721], [-5.777, -3.848, 8.737], [-5.761, -0.013, 8.954], [-5.789, -7.697, 8.95], [-3.84, -3.816, 10.023], [-7.706, -3.887, 10.04], [-7.701, -0.024, 10.324], [-3.85, -0.009, 10.388], [-3.831, -5.594, 11.505], [-7.727, -2.136, 11.561], [-3.835, -2.096, 11.61], [-7.714, -5.618, 11.615], [-5.728, -5.127, 12.9], [-5.78, -2.577, 12.942], [-9.666, -5.18, 12.985], [-1.936, -2.549, 13.028], [-7.63, -0.007, 13.509], [-3.829, -0.048, 13.933], [-7.709, -4.128, 15.044], [-5.44, -6.136, 15.256], [-6.086, -1.646, 15.358], [-3.863, -3.605, 15.446], [-1.308, -1.265, 16.505], [-10.239, -6.576, 16.771], [-4.132, -0.845, 17.256], [-6.503, -6.032, 17.964], [-8.975, -4.135, 18.154], [-6.325, -2.447, 18.445], [-4.097, -7.692, 19.132], [-2.566, -1.803, 19.77], [-8.962, -7.256, 20.067], [-3.799, -4.861, 20.23], [-6.113, -6.683, 20.953], [-7.68, -4.196, 21.413], [-5.123, -2.404, 21.71], [-7.669, -0.578, 22.142], [-9.902, -5.783, 22.674], [-3.833, -0.03, 23.368], [-4.999, -5.323, 23.605], [-2.442, -3.018, 24.372]]}, "structure_relaxed_in_r2scan": {"lattice_angstrom": [[-7.693, 0.0, 0.0], [-3.846, -7.693, 0.0], [3.437, 1.623, 39.263]], "species": ["Au", "Ca", "Au", "Ca", "Au", "Au", "Si", "Ca", "Ca", "Ca", "Si", "Si", "Si", "Si", "Si", "Si", "Si", "Si", "Si", "Si", "Si", "Si", "Si", "Si", "Si", "Si", "Si", "Si", "Si", "Si", "Si", "Si", "Si", "Si", "Si", "Si", "Si", "Si", "Si", "Si", "Si", "Si", "Si", "Si", "Si", "Si", "Si", "Si", "Si", "Si", "Si", "Si", "Si", "Si", "Si", "Si", "Si", "Si", "Si", "Si", "Si", "Si", "Si", "Si", "Si", "Si", "Si", "Si", "Si", "Si", "Si", "Si", "Si", "Si", "Si", "Si", "Si", "Si", "Si", "Si", "Si", "Si", "Ca", "Ca", "Ca", "Au", "Au", "Ca", "Ca", "Ca", "Au", "Ca", "Au", "Ca", "Au", "Ca", "Ca", "Ca", "Au", "Ca", "Au", "Ca", "Au", "Ca", "Ca", "Ca"], "cartesian_positions_angstrom": [[-3.594, -6.623, -14.7], [-9.729, -4.041, -14.424], [-4.447, -2.032, -14.337], [-2.03, -0.3, -12.921], [-7.66, -2.488, -12.938], [-7.738, -5.596, -12.722], [-3.889, -5.51, -12.432], [-5.8, -0.162, -12.355], [-5.754, -3.775, -11.102], [-1.93, -3.801, -10.995], [-7.678, -6.434, -10.27], [-7.707, -1.359, -10.278], [-3.875, -6.447, -10.262], [-3.827, -1.298, -10.215], [-9.609, -5.944, -8.882], [-5.775, -1.771, -8.851], [-5.787, -5.926, -8.878], [-1.91, -1.761, -8.831], [-5.767, -3.851, -7.612], [-9.612, -3.858, -7.608], [-5.78, 0.002, -7.355], [-5.762, -7.678, -7.346], [-7.692, 0.002, -6.044], [-3.85, 0.003, -6.058], [-7.69, -3.85, -6.195], [-3.846, -3.851, -6.198], [-3.846, -5.77, -4.76], [-7.693, -5.77, -4.76], [-7.693, -1.923, -4.76], [-3.846, -1.923, -4.76], [-5.77, -1.923, -3.4], [-1.923, -1.923, -3.4], [-5.77, -5.77, -3.4], [-9.616, -5.77, -3.4], [-5.77, 0.0, -2.04], [-1.923, 0.0, -2.04], [-5.77, -3.846, -2.04], [-9.616, -3.846, -2.04], [-3.846, -3.846, -0.68], [-7.693, -3.846, -0.68], [0.0, 0.0, -0.68], [-3.846, 0.0, -0.68], [-3.846, -1.923, 0.68], [-7.693, -1.923, 0.68], [-3.846, -5.77, 0.68], [-7.693, -5.77, 0.68], [-9.616, -5.77, 2.04], [-5.77, -5.77, 2.04], [-5.77, -1.923, 2.04], [-1.923, -1.923, 2.04], [-9.616, -3.846, 3.4], [-5.77, -3.846, 3.4], [-5.77, 0.0, 3.4], [-1.923, 0.0, 3.4], [-3.846, 0.0, 4.76], [0.0, 0.0, 4.76], [-3.846, -3.846, 4.76], [-7.693, -3.846, 4.76], [-7.693, -5.788, 6.12], [-3.849, -5.792, 6.123], [-3.851, -1.906, 6.117], [-7.694, -1.901, 6.119], [-1.928, -1.872, 7.474], [-5.771, -1.879, 7.482], [-5.773, -5.815, 7.487], [-9.616, -5.826, 7.483], [-1.922, -3.846, 8.72], [-5.776, -3.844, 8.744], [-5.759, -0.011, 8.956], [-5.791, -7.695, 8.95], [-3.837, -3.813, 10.034], [-7.708, -3.88, 10.051], [-7.702, -0.018, 10.317], [-3.849, -0.008, 10.392], [-3.84, -5.594, 11.509], [-7.722, -2.125, 11.566], [-3.849, -2.098, 11.619], [-7.705, -5.61, 11.614], [-5.728, -5.129, 12.926], [-5.792, -2.577, 12.961], [-9.669, -5.157, 12.987], [-1.932, -2.578, 13.036], [-7.655, 0.009, 13.529], [-3.858, -0.035, 13.981], [-7.709, -4.119, 15.056], [-5.466, -6.149, 15.291], [-6.105, -1.624, 15.371], [-3.901, -3.605, 15.419], [-1.339, -1.259, 16.528], [-10.257, -6.55, 16.777], [-4.155, -0.819, 17.232], [-6.509, -6.018, 17.994], [-8.976, -4.128, 18.21], [-6.332, -2.421, 18.47], [-4.096, -7.673, 19.147], [-2.604, -1.804, 19.781], [-8.951, -7.243, 20.058], [-3.768, -4.873, 20.269], [-6.11, -6.712, 20.952], [-7.65, -4.222, 21.444], [-5.131, -2.409, 21.666], [-7.629, -0.582, 22.137], [-9.859, -5.775, 22.722], [-3.828, -0.04, 23.396], [-4.968, -5.342, 23.617], [-2.432, -3.009, 24.447]]}}], "notes_on_the_results": {"notes": ["at electron barriers under 0.11 eV the Fermi level is inside r²SCAN's own conduction band, whose electrons may hold the barrier up", "a negative interface energy may mean that the two crystals gain by reacting, or may come from where a free chemical potential was put in its range. The barrier is that of the arrangements found, and another search could give a different one", "the search could add or remove atoms at the chemical potentials given, as if from a reservoir, and the interface energy includes what that gained; had the two crystals been their only source, with pure elements left over, the same cells would give 0.15 J/m², or less if those elements reacted in turn"]}, "run_times": ["structure search with the learned potential PET-MAD, 2 runs (106 to 109 atoms): 550 to 563 s each on 16 vCPUs (AMD EPYC).", "r²SCAN relaxation in our DFT code, 2 runs (106 to 109 atoms): 65 to 88 s each on 16 vCPUs (AMD EPYC, Intel Xeon).", "r²SCAN single point in our DFT code (109 atoms): 200 s on 16 vCPUs (AMD EPYC).", "r²SCAN single point in our DFT code (106 atoms): 88 s on 16 vCPUs (AMD EPYC)."]}